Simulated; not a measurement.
{"case": "Zr in place of Co at the interface of CoSi₂(001) on Si(001), with half a plane of Co", "method": "The results below are calculated by density functional theory, and not measured. Each follows the name of its functional. The learned potential PET-MAD relaxed 142 starting structures. From its lowest, undistorted sites and displacements of the best, r²SCAN in our DFT code (PAW, 500 eV, Gaussian smearing of 0.1 eV) relaxed 17 to 0.02 eV/Å on a shifted 3×3 k-mesh, and gave the listed sites' values on 6×6. The slab has a dipole correction. Its two ends are held, at the distance that PET-MAD's relaxation or else the clean cell gave, unless r²SCAN's stress across it was over 0.3 GPa and so reset that. HSE06, also in our DFT code, ran on the whole cell at r²SCAN's structures. Its value is its difference from r²SCAN on 4×4, added to r²SCAN's. Taking that on 3×3 instead moves the energies and shifts that are given by up to 0.04 eV. For 3 of HSE06's sites our DFT code warned that a state with a gap or unpaired electrons might lie lower, which wasn't pursued. Band edges are the bulk crystal's in the same functional, placed in the cell by the potential at its atoms. For the lower density, only each region's lowest site, and any undistorted rival of a distorted one, were relaxed again by r²SCAN in a wider cell, with spin where they had it and values on 3×3. The meshes leave a change of under about 0.03 eV between the densities unresolved. A site has spin only where a moment is given. Nothing has spin–orbit coupling.", "check_against_measurements": "This method failed its check against measurements: r²SCAN missed 14 segregation and partition energies at silicides and germanides by 0.46 eV (root mean square), against 0.28 eV for guessing zero, though nearly all of those rest on one study each and about half weren't at equilibrium. Its shifts at the lowest site missed 22 measured changes in the effective barrier, mostly at unknown densities of dopant, by 0.26 eV, against 0.29 eV for guessing no change, and had the right sign for only 11 of the 15 that were 0.1 eV or more. No measurement tested the segregation energy from the semiconductor's interior, which site is lowest, the barriers themselves, or any value in HSE06 or at the lower density.", "numerical_checks": "In 24 cases at contacts, r²SCAN single points in VASP came within 0.08 eV of our DFT code's for one segregation energy each and any shift, and a finer k-mesh moved those by up to 0.04 eV. A longer search found no lower site for that energy but for a form of Se in Si that only a dense sheet can take. A slab thinner by a fifth moved four dopants' energies at one contact by up to 0.07 eV from the semiconductor's interior and 0.13 eV from the metal's.", "limits": "This is one ordered interface at 0 K, with one dopant atom in each cell. It has no steps, dislocations, vacancies, clusters or second phases, which can dominate a real sample, and nothing tests whether so much of the dopant would dissolve.", "interface": "Calculated figures here are r²SCAN's, unless another method is named. CoSi₂ (fluorite type, space group Fm-3m, with a = 5.32 Å before straining) is laid with its (001) face on Si(001), and its [1 0 0] direction along the semiconductor's [1 0 0]. The semiconductor has r²SCAN's own lattice, and the contact is strained to fit it, by +2.4% both along that direction and across it. That leaves it under a mean tension of 3.8 GPa, which a relaxed film lacks. That stress lowers a dopant's energy inside the contact by about 0.12 eV for each 5 Å³ that it adds, and does the opposite for one that shrinks the crystal. The Si ends in a plane of 4 Si, with 2 bonds between those atoms. The next plane has 2 Co, and the one over it 8 Si. The bonds from the semiconductor to the contact, up to 1.2 times the sum of the covalent radii, are 6 Si–Co of 2.31 to 2.32 Å and 4 Si–Si of 2.37 to 2.48 Å. The slab has 30 Å of the semiconductor under 14 Å of the contact. The contact's far face is held on the strained crystal's sites, and is bare. Hydrogen closes every bond of the semiconductor's far face. The learned potential PET-MAD searched over where each crystal ends and how the two lie, with single atoms of Co and Si added or removed, and r²SCAN relaxed 10 of its lowest structures. The lowest of those was taken. Short anneals with that potential then found no lower arrangement of the same atoms. The search may have missed a lower structure, and kept only abrupt ones, so any mixing or further reaction of the two crystals is left out. The structure wasn't compared with a measured one.", "definitions": "The segregation energy is that of the cell with Zr on the lowest site found at the interface, less that with it on the lowest found in one side's interior, both in place of Co. It is negative where the dopant prefers the interface, which reaches from about 3.8 Å under the boundary to 3.8 Å over it. The boundary is the height at which Si, below, meets CoSi₂. The energies in sites count from that lowest site at the interface. Every cell is neutral and has one dopant, so in an interior too the dopants form a sheet. Its carriers can pass to the other side, 1 to 2 nm away, so that reference isn't a bulk crystal's at a set Fermi level. The shift is the doped cell's barrier for electrons less the clean cell's, from the electrostatic potential at the deep atoms of each side, so that it includes any band bending in the first 1 to 2 nm. The barrier for holes changes by as much the other way. A barrier lies between the Fermi level and a band edge of bulk Si, and is negative where the Fermi level is in that band. Zr was also tried in place of Si or as an interstitial, with DFT only where the potential put that near the lowest. Sites that replace different atoms are compared at the chemical potentials that the crystals Si and CoSi₂ set.", "warnings": ["In r²SCAN the fit leaves CoSi₂ under a mean tension of 3.8 GPa, which can move a misfitting dopant's energy there by tenths of an eV from a relaxed film's.", "Some of these results are doubtful; see the notes after them."], "dopant_density_in_1e14_per_cm2": 1.69, "segregation_energy_eV": {"from the interior of CoSi₂": {"r2SCAN": -2.17, "HSE06": -2.05}}, "electron_barrier_shift_eV": {"r2SCAN": -0.46, "HSE06": -0.57}, "lowest_site_at_the_interface": {"relaxed_in": "r2SCAN", "place": "the interface", "sort": "in place of Co", "height_over_the_boundary_A": -0.1, "neighbours": "8 Si at 2.61 to 3.24 Å and 2 Co at 2.87 to 3.03 Å", "replaces_atom": 107, "moved_off_that_site_A": 2.8}, "barriers_eV": {"r2SCAN": {"clean": {"for electrons": 0.59, "for holes": 0.19}, "doped": {"for electrons": 0.13, "for holes": 0.65}}, "HSE06": {"clean": {"for electrons": 0.81, "for holes": 0.35}, "doped": {"for electrons": 0.24, "for holes": 0.92}}}, "at_a_lower_density_in_r2SCAN": {"dopant_density_in_1e14_per_cm2": 0.84, "segregation_energy_eV": {"from the interior of CoSi₂": -2.43}, "electron_barrier_shift_eV": -0.28, "neighbours_at_the_interface": "8 Si at 2.62 to 3.22 Å and 2 Co at 2.87 to 3.01 Å"}, "over_all_sorts_of_site_in_r2SCAN": {"lowest_sort": {"at the interface": "as an interstitial", "inside Si": "as an interstitial", "inside CoSi₂": "as an interstitial"}, "segregation_energy_eV": {"from the interior of Si": -3.73, "from the interior of CoSi₂": -1.71}, "electron_barrier_shift_eV": -0.42}, "sites": [{"relaxed_in": "r2SCAN", "place": "the interior of Si", "sort": "as an interstitial", "height_over_the_boundary_A": -16.8, "neighbours": "10 Si at 2.51 to 2.84 Å", "counts_as_the_interface": false, "energy_eV": {"r2SCAN": 2.98}, "raises_the_upper_ends_levels_against_the_lowers_by_eV": {"r2SCAN": 0.39}}, {"relaxed_in": "r2SCAN", "place": "the interface", "sort": "in place of Co", "height_over_the_boundary_A": -0.1, "neighbours": "8 Si at 2.61 to 3.24 Å and 2 Co at 2.87 to 3.03 Å", "replaces_atom": 107, "moved_off_that_site_A": 2.8, "counts_as_the_interface": true, "energy_eV": {"r2SCAN": 0.0, "HSE06": 0.0}, "electron_barrier_shift_eV": {"r2SCAN": -0.46, "HSE06": -0.57}}, {"relaxed_in": "r2SCAN", "place": "the interface", "sort": "as an interstitial", "height_over_the_boundary_A": -0.1, "neighbours": "8 Si at 2.66 to 3.23 Å and 3 Co at 2.82 to 3.01 Å", "counts_as_the_interface": true, "energy_eV": {"r2SCAN": -0.76, "HSE06": -0.68}, "electron_barrier_shift_eV": {"r2SCAN": -0.42, "HSE06": -0.51}}, {"relaxed_in": "r2SCAN", "place": "the first atomic layer of CoSi₂", "sort": "in place of Co", "height_over_the_boundary_A": 0.5, "neighbours": "7 Si at 2.60 to 2.75 Å and 2 Co at 3.38 Å", "replaces_atom": 107, "moved_off_that_site_A": 0.7, "largest_move_of_another_atom_A": 1.0, "counts_as_the_interface": true, "energy_eV": {"r2SCAN": 0.97}, "electron_barrier_shift_eV": {"r2SCAN": -0.25}}, {"relaxed_in": "r2SCAN", "place": "the interior of CoSi₂", "sort": "as an interstitial", "height_over_the_boundary_A": 8.3, "neighbours": "8 Si at 2.56 to 2.57 Å and 6 Co at 2.63 to 2.71 Å", "counts_as_the_interface": false, "energy_eV": {"r2SCAN": 0.96}}, {"relaxed_in": "r2SCAN", "place": "the interior of CoSi₂", "sort": "in place of Co", "height_over_the_boundary_A": 8.3, "neighbours": "8 Si at 2.52 to 2.88 Å and 3 Co at 3.24 to 3.31 Å", "replaces_atom": 132, "moved_off_that_site_A": 0.7, "largest_move_of_another_atom_A": 0.7, "counts_as_the_interface": false, "energy_eV": {"r2SCAN": 2.17, "HSE06": 2.05}}, {"relaxed_in": "r2SCAN", "place": "the interior of CoSi₂", "sort": "in place of Co", "height_over_the_boundary_A": 8.3, "neighbours": "8 Si at 2.52 to 2.87 Å and 3 Co at 3.26 to 3.33 Å", "replaces_atom": 132, "moved_off_that_site_A": 0.7, "largest_move_of_another_atom_A": 0.7, "counts_as_the_interface": false, "energy_eV": {"r2SCAN": 2.25}}], "change_in_an_electrons_potential_energy": {"about": "In r²SCAN, with the dopant on that lowest site: the median over the other atoms in slices of 4 Å, against the deep atoms of Si.", "height_over_the_boundary_A": [-30, -26, -22, -18, -14, -10, -6, -2, 2, 6, 10, 13], "eV": [0.0, 0.0, 0.0, 0.0, 0.0, -0.01, -0.02, -0.07, 0.33, 0.45, 0.47, 0.46]}, "structures": {"about": "Cartesian positions in Å, both relaxed in r²SCAN. The doped one has the lowest site at the interface, and began from PET-MAD's relaxed structure. Atoms count from 1.", "cell": [[7.6993, 0.0, 0.0], [0.0, 7.6993, 0.0], [0.0, 0.0, 59.4562]], "boundary_z": 38.17, "held_atoms": [1, 2, 9, 10, 17, 18, 25, 26, 33, 34, 35, 36, 37, 38, 39, 40, 144, 145, 146, 152, 153, 154, 160, 161, 162, 168, 169, 170], "clean": ["Si 3.557 3.856 7.873", "Si 3.905 5.781 9.158", "Si 5.825 1.931 10.518", "Si 5.788 3.856 11.878", "Si 0.014 0.006 13.238", "Si 0.016 1.931 14.600", "Si 1.941 5.781 15.961", "Si 1.941 0.007 17.323", "Si 3.557 0.006 7.874", "Si 3.905 1.931 9.159", "Si 5.825 5.781 10.518", "Si 5.788 0.006 11.878", "Si 0.014 3.856 13.239", "Si 0.016 5.781 14.600", "Si 1.941 1.931 15.961", "Si 1.941 3.856 17.321", "Si 7.406 3.856 7.874", "Si 0.055 5.781 9.159", "Si 1.976 1.931 10.518", "Si 1.939 3.856 11.878", "Si 3.863 0.007 13.238", "Si 3.866 1.931 14.600", "Si 5.791 5.781 15.961", "Si 5.790 0.007 17.323", "Si 7.406 0.007 7.874", "Si 0.055 1.931 9.159", "Si 1.976 5.781 10.518", "Si 1.939 0.006 11.878", "Si 3.863 3.856 13.239", "Si 3.866 5.781 14.600", "Si 5.791 1.931 15.961", "Si 5.790 3.856 17.321", "H 2.083 3.855 7.671", "H 4.123 3.855 6.500", "H 2.083 0.006 7.673", "H 4.122 0.007 6.500", "H 0.273 3.855 6.500", "H 5.933 3.857 7.672", "H 5.933 0.007 7.671", "H 0.273 0.007 6.500", "Si 3.866 3.856 18.682", "Si 3.866 5.780 20.045", "Si 5.790 1.933 21.406", "Si 5.790 3.856 22.771", "Si 0.016 0.007 24.124", "Si 0.016 1.927 25.491", "Si 1.940 5.788 26.851", "Si 1.940 0.006 28.226", "Si 3.865 3.859 29.555", "Si 3.866 0.007 18.684", "Si 3.866 1.933 20.045", "Si 5.790 5.780 21.406", "Si 5.790 0.007 22.764", "Si 0.016 3.856 24.133", "Si 0.016 5.786 25.489", "Si 1.940 1.925 26.853", "Si 1.940 3.858 28.199", "Si 3.865 0.006 29.593", "Si 0.016 3.856 18.682", "Si 0.016 5.780 20.045", "Si 1.941 1.933 21.406", "Si 1.941 3.856 22.771", "Si 3.865 0.007 24.124", "Si 3.865 1.927 25.491", "Si 5.790 5.788 26.851", "Si 5.790 0.006 28.226", "Si 0.016 3.859 29.555", "Si 0.016 0.007 18.684", "Si 0.016 1.933 20.045", "Si 1.941 5.780 21.406", "Si 1.941 0.007 22.764", "Si 3.865 3.856 24.133", "Si 3.865 5.786 25.490", "Si 5.790 1.925 26.853", "Si 5.790 3.858 28.199", "Si 0.016 0.006 29.593", "Si 3.865 5.761 30.938", "Si 5.790 1.959 32.291", "Si 5.790 3.851 33.711", "Si 0.015 0.000 34.945", "Si 0.015 1.873 36.401", "Si 1.940 6.361 37.618", "Si 3.865 1.953 30.931", "Si 5.790 5.756 32.300", "Si 5.790 0.013 33.601", "Si 0.015 3.849 35.095", "Si 0.015 5.826 36.381", "Si 1.940 1.075 37.645", "Si 0.016 5.761 30.938", "Si 1.940 1.958 32.291", "Si 1.940 3.851 33.711", "Si 3.865 0.000 34.945", "Si 3.865 1.873 36.401", "Si 5.790 6.361 37.619", "Si 0.016 1.953 30.932", "Si 1.940 5.756 32.300", "Si 1.940 0.013 33.601", "Si 3.865 3.849 35.095", "Si 3.865 5.827 36.380", "Si 5.790 1.075 37.645", "Si 5.792 5.860 39.940", "Si 3.865 7.671 40.126", "Co 1.940 3.902 41.132", "Si 3.865 3.863 42.520", "Si 1.940 5.732 42.592", "Co 0.015 1.969 43.853", "Co 3.865 1.752 38.726", "Si 5.790 1.854 39.991", "Si 3.865 3.625 39.972", "Co 1.940 7.674 41.364", "Si 3.865 0.022 42.622", "Si 1.940 1.966 42.557", "Co 0.015 5.757 43.863", "Si 1.939 5.860 39.940", "Si 0.015 7.670 40.125", "Co 5.790 3.902 41.132", "Si 0.015 3.862 42.520", "Si 5.789 5.732 42.592", "Co 3.865 1.969 43.853", "Co 0.015 1.753 38.726", "Si 1.940 1.854 39.990", "Si 0.015 3.625 39.971", "Co 5.790 7.674 41.364", "Si 0.015 0.023 42.622", "Si 5.790 1.966 42.557", "Co 3.865 5.757 43.863", "Si 1.940 1.945 45.166", "Si 0.015 3.859 45.186", "Co 5.790 0.016 46.464", "Si 1.940 5.786 45.166", "Si 0.015 0.015 45.166", "Co 5.790 3.866 46.477", "Si 5.790 1.945 45.166", "Si 3.865 3.859 45.186", "Co 1.940 0.016 46.464", "Si 5.790 5.786 45.166", "Si 3.865 0.015 45.166", "Co 1.940 3.866 46.477", "Si 0.015 0.023 47.770", "Si 5.790 1.938 47.780", "Co 3.865 5.795 49.073", "Si 5.789 5.793 50.374", "Si 3.865 0.018 50.376", "Co 1.940 3.868 51.663", "Si 3.865 3.868 52.956", "Si 1.940 5.793 52.956", "Si 0.015 3.866 47.774", "Si 5.790 5.790 47.776", "Co 3.865 1.942 49.078", "Si 5.789 1.942 50.372", "Si 3.865 3.868 50.377", "Co 1.940 0.018 51.663", "Si 3.865 0.019 52.956", "Si 1.940 1.943 52.956", "Si 3.865 0.023 47.770", "Si 1.940 1.938 47.780", "Co 0.015 5.795 49.073", "Si 1.940 5.793 50.374", "Si 0.015 0.018 50.376", "Co 5.789 3.868 51.663", "Si 0.015 3.868 52.956", "Si 5.790 5.793 52.956", "Si 3.865 3.866 47.774", "Si 1.940 5.790 47.775", "Co 0.015 1.942 49.078", "Si 1.940 1.942 50.372", "Si 0.015 3.868 50.377", "Co 5.789 0.018 51.663", "Si 0.015 0.019 52.956", "Si 5.790 1.943 52.956"], "doped": ["Si 3.557 3.856 7.857", "Si 3.905 5.781 9.142", "Si 5.825 1.930 10.505", "Si 5.785 3.854 11.867", "Si 0.011 0.004 13.230", "Si 0.011 1.928 14.593", "Si 1.935 5.777 15.957", "Si 1.933 0.002 17.322", "Si 3.557 0.006 7.858", "Si 3.905 1.931 9.143", "Si 5.824 5.779 10.505", "Si 5.785 0.005 11.867", "Si 0.011 3.854 13.230", "Si 0.011 5.778 14.593", "Si 1.935 1.927 15.957", "Si 1.933 3.852 17.320", "Si 7.406 3.856 7.858", "Si 0.055 5.781 9.143", "Si 1.975 1.930 10.505", "Si 1.936 3.855 11.867", "Si 3.860 0.004 13.230", "Si 3.860 1.928 14.594", "Si 5.785 5.777 15.957", "Si 5.782 0.002 17.321", "Si 7.406 0.007 7.858", "Si 0.055 1.931 9.143", "Si 1.975 5.780 10.504", "Si 1.936 0.005 11.867", "Si 3.860 3.853 13.230", "Si 3.860 5.778 14.594", "Si 5.785 1.927 15.957", "Si 5.782 3.852 17.320", "H 2.083 3.855 7.656", "H 4.123 3.855 6.484", "H 2.083 0.006 7.657", "H 4.122 0.007 6.484", "H 0.273 3.855 6.485", "H 5.933 3.857 7.656", "H 5.933 0.007 7.655", "H 0.273 0.007 6.485", "Si 3.857 3.851 18.683", "Si 3.855 5.774 20.048", "Si 5.779 1.926 21.413", "Si 5.776 3.849 22.780", "Si 0.003 -0.001 24.134", "Si 0.001 1.919 25.502", "Si 1.924 5.779 26.870", "Si 1.920 -0.003 28.248", "Si 3.852 3.846 29.572", "Si 3.857 0.001 18.685", "Si 3.855 1.927 20.048", "Si 5.778 5.773 21.413", "Si 5.776 0.000 22.774", "Si 0.003 3.849 24.143", "Si 0.001 5.778 25.502", "Si 1.922 1.916 26.871", "Si 1.920 3.848 28.222", "Si 3.851 -0.002 29.610", "Si 0.007 3.851 18.684", "Si 0.005 5.774 20.048", "Si 1.929 1.927 21.411", "Si 1.928 3.850 22.778", "Si 3.850 -0.001 24.136", "Si 3.847 1.919 25.505", "Si 5.774 5.780 26.863", "Si 5.774 -0.002 28.241", "Si -0.010 3.848 29.576", "Si 0.007 0.001 18.686", "Si 0.005 1.927 20.048", "Si 1.930 5.773 21.411", "Si 1.927 0.000 22.771", "Si 3.850 3.848 24.145", "Si 3.848 5.778 25.503", "Si 5.775 1.916 26.863", "Si 5.772 3.848 28.211", "Si -0.007 -0.006 29.618", "Si 3.849 5.751 30.951", "Si 5.771 1.940 32.335", "Si 5.768 3.842 33.751", "Si 0.020 -0.016 34.975", "Si -0.033 1.862 36.417", "Si 1.978 6.463 37.657", "Si 3.853 1.943 30.955", "Si 5.757 5.750 32.338", "Si 5.764 -0.003 33.661", "Si 0.012 3.844 35.117", "Si 0.011 5.819 36.442", "Si 1.908 1.080 37.689", "Si -0.015 5.748 30.966", "Si 1.922 1.950 32.305", "Si 1.924 3.844 33.725", "Si 3.802 0.004 34.972", "Si 3.849 1.848 36.495", "Si 5.784 6.418 37.668", "Si -0.010 1.943 30.958", "Si 1.925 5.742 32.306", "Si 1.911 -0.003 33.600", "Si 3.831 3.821 35.139", "Si 3.896 5.820 36.422", "Si 5.743 1.119 37.690", "Si 5.783 5.890 39.955", "Si 3.888 7.687 40.075", "Co 1.944 3.884 41.128", "Si 3.848 3.887 42.515", "Si 1.956 5.748 42.608", "Co 0.017 1.982 43.851", "Zr 1.984 3.817 38.102", "Si 5.770 1.881 40.005", "Si 3.905 3.816 39.874", "Co 1.961 7.687 41.318", "Si 3.866 0.011 42.624", "Si 1.937 1.975 42.603", "Co 0.020 5.767 43.853", "Si 1.721 5.858 39.992", "Si -0.016 7.718 40.097", "Co 5.750 3.914 41.114", "Si 0.008 3.876 42.505", "Si 5.787 5.763 42.603", "Co 3.862 1.979 43.843", "Co 0.005 1.831 38.700", "Si 1.879 1.860 40.065", "Si -0.044 3.816 39.903", "Co 5.789 7.720 41.357", "Si 0.023 0.027 42.623", "Si 5.794 1.994 42.590", "Co 3.867 5.766 43.879", "Si 1.939 1.957 45.174", "Si 0.017 3.870 45.175", "Co 5.793 0.023 46.460", "Si 1.938 5.787 45.178", "Si 0.017 0.026 45.161", "Co 5.793 3.872 46.487", "Si 5.788 1.958 45.168", "Si 3.869 3.865 45.177", "Co 1.942 0.025 46.459", "Si 5.796 5.786 45.172", "Si 3.869 0.030 45.163", "Co 1.941 3.870 46.481", "Si 0.018 0.022 47.769", "Si 5.792 1.941 47.776", "Co 3.865 5.798 49.075", "Si 5.790 5.794 50.373", "Si 3.866 0.022 50.378", "Co 1.940 3.868 51.663", "Si 3.865 3.868 52.956", "Si 1.940 5.793 52.956", "Si 0.018 3.872 47.777", "Si 5.791 5.803 47.777", "Co 3.866 1.942 49.075", "Si 5.791 1.943 50.373", "Si 3.865 3.869 50.378", "Co 1.940 0.018 51.663", "Si 3.865 0.019 52.956", "Si 1.940 1.943 52.956", "Si 3.866 0.021 47.769", "Si 1.942 1.942 47.777", "Co 0.016 5.799 49.076", "Si 1.940 5.793 50.374", "Si 0.015 0.022 50.380", "Co 5.789 3.868 51.663", "Si 0.015 3.868 52.956", "Si 5.790 5.793 52.956", "Si 3.864 3.870 47.778", "Si 1.940 5.801 47.776", "Co 0.018 1.943 49.075", "Si 1.941 1.944 50.374", "Si 0.015 3.869 50.380", "Co 5.789 0.018 51.663", "Si 0.015 0.019 52.956", "Si 5.790 1.943 52.956"]}, "notes_on_the_results": {"warnings": ["At the interface r²SCAN puts Zr 0.76 eV lower as an interstitial, so the main values aren't those of its lowest site.", "Inside CoSi₂, r²SCAN puts Zr 1.22 eV lower as an interstitial, so the main value from there isn't counted from its lowest site.", "In r²SCAN the segregation energy from CoSi₂ changes by −0.26 eV at the lower density, so the main value isn't a lone dopant's."]}, "run_times": ["r²SCAN relaxation in our DFT code, 33 runs (170 to 340 atoms): 138 to 913 s each on 16 vCPUs (AMD EPYC).", "search of the dopant's sites with the learned potential PET-MAD (170 atoms): 531 s on 16 vCPUs (AMD EPYC).", "r²SCAN single point in our DFT code, 22 runs (2 to 340 atoms): 3 to 701 s each on 16 vCPUs (AMD EPYC).", "HSE06 single point in our DFT code, 7 runs (170 to 171 atoms): 300 to 502 s each on 32 vCPUs (AMD EPYC).", "run in our DFT code that needed a larger machine (171 atoms): 455 s on 32 vCPUs (AMD EPYC).", "HSE06 single point in our DFT code (171 atoms): 463 s on 60 vCPUs (Intel Xeon).", "HSE06 single point in our DFT code (2 atoms): 7 s on 16 vCPUs (AMD EPYC).", "HSE06 single point in our DFT code (3 atoms): 41 s on 16 vCPUs (AMD EPYC).", "r²SCAN band edges of a bulk crystal in our DFT code, 2 runs (2 atoms): 5 s each on 16 vCPUs (AMD EPYC).", "HSE06 band edges of a bulk crystal in our DFT code (2 atoms): 7 s on 16 vCPUs (AMD EPYC)."]}